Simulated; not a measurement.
{"material": "ScB2", "structure_type": "space group P6/mmm", "space_group": "P6/mmm (191)", "method": "Plane-wave PAW DFT, on a perfect, fully ordered crystal. r²SCAN, PBEsol and RPBE each relaxed it at 0 K within its space group, and searched its primitive cell for a lower electronic or magnetic state. Each keeps its own lattice. The main method is r²SCAN, whose lattice and moments any further method takes, with no such search. Spin–orbit coupling is left out unless it's named. Each film or square line is a flawless single crystal at 295 K, with the bulk's bands, and with walls that are assumed to scatter every electron diffusely. Grain boundaries, liners, surface states and confinement are left out, so the narrowest widths only show that model's limit. It's solved in the relaxation-time approximation, in which each state takes the transport time of the nearest patch of the Fermi surface in the bulk's full Boltzmann solution for scattering by phonons. A mean is over 192 evenly spread orientations, as for long grains in series.", "lab_check": "This model passed its lab check on elemental metals' films. With diffuse faces the main method differed from 16 measured rises in resistivity of thin single-crystal films, of 6 elemental metals and nearly all from one laboratory, by 39% on average (12 too low), where our limit for passing is 50%, and gave about half of the one magnet's. It differed from 12 less certain values by a factor of 1.5 on average. An earlier study of this model missed a stricter limit on more films. Lines are unchecked. No compound has a firm check.", "conventional_cell_by_method": {"r²SCAN": {"a_A": 3.1422, "c_A": 3.5261}, "PBEsol": {"a_A": 3.1253, "c_A": 3.4863}, "RPBE": {"a_A": 3.1622, "c_A": 3.5526}}, "primitive_cell_in_r²SCAN": {"vectors_A": [[3.1422, 0.0, 0.0], [-1.5711, 2.7212, 0.0], [0.0, 0.0, 3.5261]], "fractional_sites": [["Sc", 0.0, 0.0, 0.0], ["B", 0.3333, 0.6667, 0.5], ["B", 0.6667, 0.3333, 0.5]]}, "largest_difference_from_a_fuller_solution_on_the_Cartesian_axes_at_5_to_20_nm_percent": {"r²SCAN": 1.8, "PBEsol": 2.0, "RPBE": 2.4}, "widths_nm": [2, 3, 4, 5, 7, 10, 15, 20, 30, 50], "mean_resistivity_uohm_cm": {"r²SCAN": {"bulk": 8.45, "film": [30.4, 24.0, 20.5, 18.3, 15.7, 13.6, 11.8, 11.0, 10.1, 9.38], "line": [59.8, 43.0, 34.5, 29.3, 23.3, 18.8, 15.2, 13.4, 11.7, 10.3]}, "PBEsol": {"bulk": 7.43, "film": [27.5, 21.6, 18.4, 16.4, 14.0, 12.1, 10.6, 9.74, 8.93, 8.29], "line": [54.6, 39.1, 31.3, 26.6, 21.1, 16.9, 13.7, 12.0, 10.4, 9.14]}, "RPBE": {"bulk": 8.45, "film": [29.8, 23.5, 20.1, 18.0, 15.4, 13.4, 11.7, 10.9, 10.0, 9.35], "line": [58.0, 41.8, 33.5, 28.5, 22.8, 18.4, 15.0, 13.3, 11.6, 10.2]}}, "least_and_most_of_the_orientations_tried_in_r²SCAN_uohm_cm": {"film": {"5 nm": [16.1, 20.4], "10 nm": [12.3, 14.7], "20 nm": [10.3, 11.7]}, "line": {"5 nm": [26.2, 32.5], "10 nm": [17.3, 20.4], "20 nm": [12.6, 14.3]}}, "by_top_face_in_r²SCAN_uohm_cm": {"(0001), with the current along [11-20]": {"film": {"5 nm": 16.1, "10 nm": 12.3, "20 nm": 10.3}, "line": {"5 nm": 27.0, "10 nm": 17.5, "20 nm": 12.7}}, "(0001), with the current at right angles to [11-20]": {"film": {"5 nm": 16.1, "10 nm": 12.3, "20 nm": 10.3}, "line": {"5 nm": 26.2, "10 nm": 17.3, "20 nm": 12.6}}, "(10-10), with the current along [-12-10]": {"film": {"5 nm": 17.7, "10 nm": 13.1, "20 nm": 10.6}, "line": {"5 nm": 27.0, "10 nm": 17.5, "20 nm": 12.7}}, "(10-10), with the current at right angles to [-12-10]": {"film": {"5 nm": 18.4, "10 nm": 14.0, "20 nm": 11.5}, "line": {"5 nm": 29.1, "10 nm": 19.2, "20 nm": 14.0}}, "(11-20), with the current along [0001]": {"film": {"5 nm": 19.0, "10 nm": 14.2, "20 nm": 11.5}, "line": {"5 nm": 29.1, "10 nm": 19.2, "20 nm": 14.0}}, "(11-20), with the current at right angles to [0001]": {"film": {"5 nm": 17.3, "10 nm": 13.0, "20 nm": 10.6}, "line": {"5 nm": 26.2, "10 nm": 17.3, "20 nm": 12.6}}, "(10-11), with the current along [-12-10]": {"film": {"5 nm": 17.5, "10 nm": 13.0, "20 nm": 10.5}, "line": {"5 nm": 27.1, "10 nm": 17.5, "20 nm": 12.7}}, "(10-11), with the current at right angles to [-12-10]": {"film": {"5 nm": 19.3, "10 nm": 14.3, "20 nm": 11.5}, "line": {"5 nm": 31.5, "10 nm": 19.9, "20 nm": 14.1}}}, "mean_resistivity_of_a_10_nm_line": {"range_across_methods_as_percent_of_their_mean": 10.0, "over_copper's_in_the_same_functional": {"r²SCAN": 2.31, "PBEsol": 2.11, "RPBE": 2.12}}, "mean_resistivity_of_a_5_nm_line": {"range_across_methods_as_percent_of_their_mean": 9.7, "over_copper's_in_the_same_functional": {"r²SCAN": 2.02, "PBEsol": 1.85, "RPBE": 1.85}}, "run_times": ["r²SCAN relaxation of the crystal, with a search for lower electronic states, in the DFT code (3 atoms): 15 s on 32 vCPUs (AMD EPYC).", "PBEsol relaxation of the crystal, with a search for lower electronic states, in the DFT code (3 atoms): 20 s on 32 vCPUs (Intel Xeon).", "RPBE relaxation of the crystal, with a search for lower electronic states, in the DFT code (3 atoms): 66 s on 32 vCPUs (Intel Xeon).", "r²SCAN phonons and phonon-limited resistivity, in the DFT code (3 atoms): 47 s on one H100.", "PBEsol phonons and phonon-limited resistivity, in the DFT code (3 atoms): 37 s on one H100.", "RPBE phonons and phonon-limited resistivity, in the DFT code (3 atoms): 39 s on one H100."]}